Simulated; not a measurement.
{"formula": "Li2In2GeSe6", "space_group": "Cc", "property": "electric field gradients and quadrupole couplings", "method": {"name": "r²SCAN+rVV10", "program": "dft", "known_error": "In our tests on 74 crystals, 83 quadrupole couplings of various elements lay typically 10% from the measured ones, and within 25% four times in five, though small ones can be far off."}, "notes": ["The gradients are for atoms at rest. Vzz is the tensor's principal value of largest size. A coupling is the size of eQVzz/h, for the isotope's tabulated quadrupole moment Q (Stone, IAEA, INDC(NDS)-0833, 2021). A site's number counts its element's sites in the structure's order.", "Spin–orbit coupling is left out, which can move the gradients at and beside In. In our tests it moved some heavy elements' by next to nothing, and Bi's in Bi₂Se₃ by over half.", "The remaining notes are on the crystal's structure and ground state.", "The gap in r²SCAN+rVV10 is typically 20 to 30% too narrow, by our tests."], "caution": "Some of these results are doubtful; see the notes after them.", "values": {"sites": {"Li1": {"Vzz_1e21_V_per_m2": 0.044, "asymmetry": 0.59, "isotope": "7Li", "quadrupole_coupling_size_MHz": 0.043, "highest_NQR_line_MHz": 0.023}, "Li2": {"Vzz_1e21_V_per_m2": 0.058, "asymmetry": 0.22, "isotope": "7Li", "quadrupole_coupling_size_MHz": 0.056, "highest_NQR_line_MHz": 0.028}, "In1": {"Vzz_1e21_V_per_m2": 6.06, "asymmetry": 0.37, "Vzz_axis": "at 89° to its shortest bond (to Se)", "isotope": "115In", "quadrupole_coupling_size_MHz": 113, "highest_NQR_line_MHz": 18.6}, "In2": {"Vzz_1e21_V_per_m2": 6.07, "asymmetry": 0.27, "Vzz_axis": "at 57° to its shortest bond (to Se)", "isotope": "115In", "quadrupole_coupling_size_MHz": 113, "highest_NQR_line_MHz": 18.8}, "Ge": {"Vzz_1e21_V_per_m2": 0.69, "asymmetry": 0.72, "isotope": "73Ge", "quadrupole_coupling_size_MHz": 3.25, "highest_NQR_line_MHz": 0.517}, "Se1": {"Vzz_1e21_V_per_m2": -26.7, "asymmetry": 0.35}, "Se2": {"Vzz_1e21_V_per_m2": -30.2, "asymmetry": 0.65}, "Se3": {"Vzz_1e21_V_per_m2": -29.5, "asymmetry": 0.77}, "Se4": {"Vzz_1e21_V_per_m2": -29.5, "asymmetry": 0.68}, "Se5": {"Vzz_1e21_V_per_m2": -24.3, "asymmetry": 0.49}, "Se6": {"Vzz_1e21_V_per_m2": -27.8, "asymmetry": 0.9}}}, "structure": {"cell": {"a": 12.762, "b": 7.449, "c": 12.694, "beta": 110.04}, "sites": [["Li", "4a", 0, 0.1005, 0], ["Li", "4a", 0.211, 0.2947, 0.6676], ["In", "4a", 0.0234, 0.4068, 0.3142], ["In", "4a", 0.3458, 0.0702, 0.0102], ["Ge", "4a", 0.275, 0.2336, 0.2517], ["Se", "4a", 0.0182, 0.2549, 0.4971], ["Se", "4a", 0.1965, 0.2623, 0.0577], ["Se", "4a", 0.2031, 0.9775, 0.3061], ["Se", "4a", 0.2299, 0.4859, 0.3371], ["Se", "4a", 0.3972, 0.2301, 0.6235], ["Se", "4a", 0.4684, 0.2491, 0.3031]], "relaxed_in": "r²SCAN+rVV10", "starting_structure": "a measured one from the Crystallography Open Database"}, "ground_state": {"method": "r²SCAN+rVV10", "program": "dft", "energy_above_hull_meV_per_atom": 5, "magnetic_order": "none"}, "notes_on_the_results": {"notes": ["By Löwdin's projections, In1's p orbital along the axis of Vzz holds 0.49 electrons, and the two across it 0.53 each on average; In2's p orbital along the axis of Vzz holds 0.48 electrons, and the two across it 0.54 each on average. These counts move charge from anions to cations, so they compare only between sites with like neighbours, and to about 0.03 electron. In our tests an imbalance of under 0.2 electron followed the gradient poorly.", "Where the asymmetry is near 1, Vzz's sign and axis say little."]}, "run_times": {"this_property": ["r²SCAN+rVV10 single point with electric field gradients (22 atoms, 75 k-points): 27 s on 16 vCPUs (AMD EPYC).", "r²SCAN+rVV10 single point (22 atoms, 75 k-points): 39 s on 16 vCPUs (AMD EPYC).", "Together these used 18 vCPU-minutes."]}}